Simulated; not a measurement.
{"formula": "Y5Rh4Zn", "space_group": "P4/mmm", "property": "optical response and colour of a metal", "method": {"name": "r²SCAN", "program": "dft", "known_error": "In our tests on 21 metals, its reflectance near 633 nm missed the measured one by 4 percentage points in the median, but by 19 to 28 in copper, TiN and AuAl₂, and in an earlier test by 38 in VN."}, "notes": ["The spectrum is that of independent particles, without local fields or spin–orbit coupling. The free electrons' damping isn't calculated, but taken as 0.1 eV. The transitions between bands are smeared by 0.1 eV, and their lifetimes, which would smooth peaks and dips, are left out.", "A reflectance is a flat surface's at normal incidence, and the colour is that of its mirror reflection in daylight. They and ε are means over polarisations. The film is free-standing and has that mean ε, and the sunlight is AM1.5G. The sphere is far smaller than the wavelength, and a value for a range is a mean over photon energy. The dip is the lowest clear local minimum from 390 to 750 nm, and its place is only rough.", "The lowest plasmon is taken as the first energy at which ε₁ rises through zero with an ε₂ under 2, or under 5 if that zero is sharp. The strongest peak of energy loss can lie far higher. Over 8 eV ε₁ often grazes zero, so the plasmon can be many eV wide, and another zero could have counted. Its energy hasn't been tested against measurement."], "structure": {"cell": {"a": 3.439, "c": 17.289}, "sites": [["Y", "1a", 0, 0, 0], ["Y", "2g", 0, 0, 0.1968], ["Y", "2g", 0, 0, 0.3924], ["Rh", "2h", 0.5, 0.5, 0.0986], ["Rh", "2h", 0.5, 0.5, 0.2961], ["Zn", "1d", 0.5, 0.5, 0.5]], "relaxed_in": "r²SCAN", "starting_structure": "a calculated one from the Alexandria database"}, "values": {"unscreened_plasma_energy_of_free_electrons_eV": 3.96, "least_unscreened_plasma_energy_over_polarisations_eV": 3.18, "polarisation_of_plasmon_and_onset": "across c", "lowest_plasmon_eV": 11.53, "interband_onset_eV": null, "reflectance_percent": {"450 nm": 36, "550 nm": 45, "633 nm": 56, "650 nm": 58}, "permittivity_at_633_nm": {"ε1": -5.6, "ε2": 11}, "dip_in_reflectance": {"wavelength_nm": 470, "reflectance_percent": 35}, "interband_ε2": {"0.5 eV": 69, "0.75 eV": 58, "1 eV": 34, "1.25 eV": 22, "1.5 eV": 18, "2 eV": 10, "3 eV": 8.7, "5 eV": 9.5}, "plasmonic_quality_−ε1/ε2_at_633_nm": 0.53, "colour_CIELAB": {"L*": 74, "a*": 8, "b*": 13, "C*": 15}, "sunlight_absorbed_by_an_opaque_piece_percent": 40, "daylight_through_a_10_nm_film_percent": 45, "width_of_hyperbolic_range_eV": 0.0, "absorption_of_a_small_sphere_in_water_um2_per_um3": {"400 to 700 nm": 24, "700 to 1350 nm": 5.9}, "mean_interband_ε2_from_800_to_2500_nm": 38}, "ground_state": {"method": "r²SCAN", "program": "dft", "energy_above_hull_meV_per_atom": 10, "magnetic_order": "none"}, "notes_on_the_results": {"notes": ["The free electrons' plasma energy is 3.96 eV (4.3 across c and 3.2 along c). The plasmon is given for light polarised across c, where the crystal conducts best. That polarisation's ε₁ first rises through zero at 2.36 eV, but with an ε₂ of 6.9 that is too damped to count as a plasmon. The lowest zero that is sharp, or has little loss, is the plasmon at 11.53 eV.", "Up to 8 eV, the mean ε₂ of the transitions between bands has a local peak of 12 at 4.4 eV. For light polarised across c, the ε₂ of the transitions between bands is already over 1 at 0.3 eV, the lowest energy that is looked at, so no onset is given. A clear window, in which it stays under 1 just above the plasmon, is looked for only where the plasmon lies under 5 eV.", "At 633 nm, depending on the polarisation, it reflects 53% across c and 62% along c, a contrast of 9 points.", "Between 0.5 and 5 eV, a small sphere of it in water absorbs with its most prominent peak at 2.28 eV, where its cross-section for each volume is 30 μm² per μm³ and ε is −1.3 + 7.1i for the polarisation that absorbs most. By 5 eV that cross-section has risen further, to 54. The sphere's plasmon needs ε₁ near −3.5 and a small ε₂.", "From 0.39 eV to 0.70 eV, ε₁ is negative for one polarisation and positive for another, and that is the widest of several such stretches. But to count as hyperbolic it has to be larger in size than ε₂ in both, and no such range is 0.05 eV wide. Within that stretch it comes nearest at 0.52 eV, where ε is −98 + 76i across c and 36 + 80i along c."]}, "run_times": {"this_property": ["r²SCAN single point with independent-particle optics (10 atoms, 324 k-points, 162-point k-mesh for the optics, 174 bands, k·p interpolation between the k-points): 91 s on 4 vCPUs (AMD EPYC)."]}}